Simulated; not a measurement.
{"formula": "Ba2In2O5", "space_group": "I-42m", "property": "Pockels effect", "method": {"name": "r²SCAN perturbation theory for χ⁽²⁾, the Raman tensors, the Born charges and the vibrations at Γ, in a clamped cell at 0 K and at low optical frequency", "program": "The DFT code, with our own scripts for combining those by Veithen, Gonze and Ghosez's formula", "known_error": "In our tests on ten bulk crystals with gaps over 1.5 eV in r²SCAN, a main entry was typically 16% from the measured one and 0.6 to 1.3 times it, but three or four times off against films of AlN and GaN, and other entries were rougher."}, "notes": ["r is in Voigt's notation, with x, y and z along a, b and c. Symmetry gives the entries that aren't listed, and all change sign in the inverted crystal.", "Each largest value is over all polarisations of the light and directions of the field. The field's sense, which isn't given, is the one that makes r positive, and its parts' signs follow that.", "A field E changes the refractive index n by −n³rE/2.", "A direction in square brackets is a lattice vector's.", "The remaining notes are on the crystal's structure and ground state.", "The gap of an oxide of Zn, Cd, In or tetravalent Sn in r²SCAN is often half the real one."], "caution": "The crystal's structure or ground state is in some doubt; see the notes after the results.", "structure": {"cell": {"a": 5.813, "c": 9.261}, "sites": [["Ba", "4c", 0, 0.5, 0], ["In", "4e", 0, 0, 0.2228], ["O", "2a", 0, 0, 0], ["O", "8i", 0.2252, 0.2252, 0.3172]], "relaxed_in": "r²SCAN", "starting_structure": "a calculated one from the Alexandria database"}, "values": {"largest_r_pm_per_V": 7.56, "largest_n3r_pm_per_V": 64.4, "largest_n3r_over_the_permittivity_along_the_field_pm_per_V": 4.35, "of_the_largest_r": {"light_polarised": "at θ = 70° from z and φ = 45° from x", "field": "at θ = 29° from z and φ = 45° from x", "electrons_part_pm_per_V": 2.24, "ions_part_pm_per_V": 5.31, "clamped_permittivity_along_the_field": 15.3, "vibrations_that_give_most": [{"frequency_cm-1": 238, "part_pm_per_V": 2.26, "kinetic_energy": "78% on O and 22% on In"}, {"frequency_cm-1": 126, "part_pm_per_V": 2.19, "kinetic_energy": "53% on Ba, 32% on In and 15% on O"}]}, "of_the_largest_n3r_over_the_permittivity": {"light_polarised": "along [110]", "field": "along c", "refractive_index": 2.046, "r_pm_per_V": 7.49, "electrons_part_pm_per_V": 2.05, "ions_part_pm_per_V": 5.44, "clamped_permittivity_along_the_field": 14.7, "vibrations_that_give_most": [{"frequency_cm-1": 238, "part_pm_per_V": 2.93, "kinetic_energy": "78% on O and 22% on In"}, {"frequency_cm-1": 126, "part_pm_per_V": 2.85, "kinetic_energy": "53% on Ba, 32% on In and 15% on O"}]}, "r_pm_per_V": {"r63": -7.49, "r41": -5.69}, "electrons_parts_pm_per_V": {"r63": -2.05, "r41": -2.11}, "ions_parts_pm_per_V": {"r63": -5.44, "r41": -3.58}, "refractive_indices_for_light_polarised": {"across c": 2.046, "along c": 2.013}}, "ground_state": {"method": "r²SCAN", "program": "dft", "energy_above_hull_meV_per_atom": 71, "magnetic_order": "none"}, "notes_on_the_results": {"notes": ["The electrons' response keeps r²SCAN's own gap, which is about 2.0 eV on its k-mesh, though a mesh can miss the band edges. The cell is clamped, as above its acoustic resonances, so the part that a piezoelectric strain adds is left out.", "The product n³r is largest for about the same light and field as r.", "The remaining notes are on the crystal's structure and ground state.", "Another structure of this formula, one from the Materials Project in space group Ima2, lies 70 meV per atom below the crystal."]}, "run_times": {"this_property": ["r²SCAN DFPT Raman tensors and χ⁽²⁾ with their ground state (9 atoms, 4×4×4 k-mesh, further k-points of its own for the field's response): 64 s on 16 vCPUs (Intel Xeon).", "r²SCAN DFPT Γ-point phonons, permittivity and Born charges with their ground state (9 atoms, 5×5×5 k-mesh, further k-points of its own for the field's response): 20 s on 16 vCPUs (Intel Xeon).", "Together these used 22 vCPU-minutes."]}}